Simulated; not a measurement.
{"formula": "CdGeAsP", "space_group": "I2_12_12_1", "property": "point defect", "of": {"defect": "interstitial H"}, "method": {"name": "HSE06 supercell at one k-point, with the atoms held where r²SCAN left them after a search in PBEsol, and corrected for its size", "program": "VASP 6.6.1, with our DFT code for the band gap and the permittivities, and pydefect 0.10.1 for the correction", "known_error": "Hydrogen's levels were 0.09 eV from measured ones on average in eight semiconductors."}, "notes": ["Charges from +1 to −1 were calculated, in a supercell of 48 atoms whose images lie 10.8 Å apart. There, at one mean-value k-point, away from Γ, VASP relaxed eleven defect structures with PBEsol, and then, with r²SCAN, the best at each charge that the defect held. A relaxation stops, often at its first step in the second functional, once it is predicted to gain under 4 meV more in the first or 8 meV in the second, and that gain is counted. One that runs out of steps may have up to 50 meV left. The size correction (after Kumagai and Oba) uses a static permittivity of 14.8 to 14.9 by axis.", "Only its likeliest places were calculated, so a lower one may have been missed. Only the nearest neighbours are listed, so longer bonds may be left out.", "A shallow level's depth isn't the hybrid's own, since the model takes its mass and permittivity from the study in r²SCAN."], "values": {"host_band_gap_eV": 1.05, "stable_charges": [1, 0], "transition_levels": [{"charges": "+1/0", "above_valence_band_eV": 1.05, "below_conduction_band_eV": 0.0, "kind": "shallow donor"}]}, "structure": {"cell": {"a": 5.821, "b": 5.907, "c": 11.077}, "sites": [["Cd", "4c", 0, 0.25, 0.1162], ["Ge", "4c", 0, 0.25, 0.622], ["As", "4a", 0.2748, 0, 0.25], ["P", "4b", 0.25, 0.5369, 0]], "relaxed_in": "r²SCAN", "starting_structure": "a calculated one from the Materials Project"}, "ground_state": {"method": "r²SCAN", "program": "our DFT code", "energy_above_hull_meV_per_atom": 6, "magnetic_order": "none"}, "notes_on_the_results": {"notes": ["VASP then ran HSE06 on three of the defect's structures and on the perfect cell, with the atoms held. Those are the states that were stable in r²SCAN or might become so, and the hybrid hasn't tested any other charge. The valence-band top is the perfect cell's highest level, moved by r²SCAN's step from its k-point to the true top, and the gap of 1.1 eV is HSE06's by our DFT code.", "As the Fermi level rises through the gap, the defect's charge goes from +1 to 0. (+1/0) is shallow: no deeper state of its electron was found, and a hydrogen-like model with a calculated band mass of 0.083 free-electron masses binds it by under 0.01 eV. No negative state was found to be stable in the gap (though the crossing (+1/−1) lies only 0.13 eV inside the conduction band).", "Counting from the valence-band top, the study from r²SCAN's energies, in the same gap, has (+1/0) shallow, under 0.01 eV from the conduction-band bottom by a hydrogen-like model.", "At a charge of +1, it has 1 P at 1.39 Å.", "The remaining notes are on the crystal's structure and ground state.", "At its size, the gap in r²SCAN is typically 20 to 40% too narrow, by our tests, and can be under half the real one."]}, "run_times": {"this_property": ["Our DFT code, r²SCAN single point (8 atoms, 48 k-points): 10 s on 4 vCPUs (Intel Xeon Platinum 8259CL).", "Our DFT code, HSE06 single point with band energies (8 atoms, 75 k-points, bands at 3 k-points): 67 s on 16 vCPUs (AMD EPYC).", "Our DFT code, r²SCAN single point with band energies (8 atoms, 5×5×5 k-mesh, bands at 4 k-points): 13 s on 4 vCPUs (Intel Xeon).", "Our DFT code, r²SCAN DFPT Γ-point phonons, permittivity and Born charges with their ground state (8 atoms, 200 k-points, further k-points of its own for the field's response): 2.5 min on 16 vCPUs (AMD EPYC).", "pydefect, finite-size charge corrections, 13 runs: 2 to 3 s each on 4 vCPUs, summing to 28 s.", "Its runs, timed or not, include those on the perfect crystal, and the semilocal search for the defect's structures."]}}